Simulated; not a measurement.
{"formula": "AgC6F5", "space_group": "Cmcm", "property": "Seebeck coefficient against doping and temperature", "of": {"carriers": "electrons"}, "method": {"name": "Boltzmann equation at a constant relaxation time, on r²SCAN's bands with spin–orbit coupling and without rVV10", "program": "The DFT code and BoltzTraP2 26.3.1"}, "notes": ["BoltzTraP2 interpolated the bands from 266 k-points that symmetry leaves distinct, and misses further points near the edges by about 3 meV.", "Each mass is that of one parabolic band with as many electrons and the same conductivity or Seebeck coefficient.", "While one sign of carrier conducts, the coefficient depends on how the relaxation time changes with energy, and not on its length. The second set of values has scattering in proportion to the density of states, which in doped crystals missed measurements by more, nearly always falling short, and sometimes had the wrong sign.", "The highest power factor is sought among the dopings of 10¹⁷ to 10²¹ per cm³ that give the coefficient the carriers' own sign, and leave the Fermi level within 0.5 eV of the gap.", "Doping only moves the Fermi level in the static crystal's bands, which is crude at 10²¹ per cm³. Phonon drag and polarons are left out, and whether the crystal can be so doped or so heated isn't calculated.", "The remaining notes are on the crystal's structure and ground state.", "r²SCAN+rVV10 puts Cu's and Ag's filled d levels too high, so such a compound's gap is typically 1 to 2 eV too narrow, and can close."], "caution": "Some of these results are doubtful; see the notes after them.", "values": {"net_doping_per_cm3": [1e+18, 1e+19, 1e+20, 1e+21], "seebeck_coefficient_microvolt_per_K": {"300 K": [-701, -503, -306, -115], "600 K": [-757, -558, -360, -160], "900 K": [-782, -584, -385, -184]}, "seebeck_coefficient_with_scattering_by_density_of_states_microvolt_per_K": {"300 K": [-668, -470, -278, -112], "600 K": [-759, -560, -363, -174], "900 K": [-799, -601, -403, -207]}, "seebeck_coefficient_by_axis_microvolt_per_K": {"a": {"300 K": [-662, -464, -266, -67], "600 K": [-704, -506, -306, -100], "900 K": [-725, -527, -328, -122]}, "b": {"300 K": [-680, -482, -284, -87], "600 K": [-722, -523, -324, -119], "900 K": [-743, -544, -346, -142]}, "c": {"300 K": [-712, -514, -317, -125], "600 K": [-768, -569, -371, -170], "900 K": [-792, -594, -395, -193]}}, "conductivity_over_relaxation_time_1e18_per_ohm_m_s": {"300 K": [0.017, 0.17, 1.7, 16], "600 K": [0.015, 0.15, 1.5, 14], "900 K": [0.014, 0.14, 1.4, 13]}, "conductivity_over_relaxation_time_by_axis_1e18_per_ohm_m_s": {"a": {"300 K": [0.0033, 0.033, 0.32, 2.2], "600 K": [0.002, 0.02, 0.2, 1.5], "900 K": [0.0014, 0.014, 0.14, 1.1]}, "b": {"300 K": [0.011, 0.11, 1.1, 9.0], "600 K": [0.0081, 0.081, 0.8, 6.6], "900 K": [0.0062, 0.062, 0.61, 5.2]}, "c": {"300 K": [0.036, 0.36, 3.6, 36], "600 K": [0.035, 0.35, 3.5, 35], "900 K": [0.034, 0.34, 3.4, 33]}}, "fermi_level_above_the_conduction_band_bottom_eV": {"300 K": [-0.15, -0.09, -0.03, 0.06], "600 K": [-0.35, -0.23, -0.11, 0.04], "900 K": [-0.56, -0.38, -0.2, 0.0]}, "conductivity_mass_in_electron_masses": {"300 K": [1.7, 1.7, 1.7, 1.8], "600 K": [1.9, 1.9, 1.9, 2.0], "900 K": [2.0, 2.0, 2.0, 2.1]}, "seebeck_mass_in_electron_masses": {"300 K": [5.0, 5.0, 5.0, 4.3], "600 K": [3.8, 3.8, 3.8, 3.4], "900 K": [3.1, 3.1, 3.1, 2.8]}, "highest_power_factor_over_relaxation_time_1e10_W_per_m_K2_s": {"300 K": 24, "600 K": 37, "900 K": 45}, "doping_at_that_power_factor_per_cm3": {"300 K": 5e+20, "600 K": 8e+20, "900 K": 1e+21}, "seebeck_coefficient_at_that_power_factor_microvolt_per_K": {"300 K": -171, "600 K": -184, "900 K": -188}, "gap_of_these_bands_eV": 3.15}, "structure": {"cell": {"a": 9.677, "b": 11.279, "c": 5.517}, "sites": [["Ag", "4a", 0, 0, 0], ["C", "4c", 0, 0.1503, 0.25], ["C", "4c", 0, 0.4008, 0.25], ["C", "8g", 0.1216, 0.2168, 0.25], ["C", "8g", 0.1239, 0.3393, 0.25], ["F", "4c", 0, 0.5186, 0.25], ["F", "8g", 0.2429, 0.3996, 0.25], ["F", "8g", 0.245, 0.1619, 0.25]], "relaxed_in": "r²SCAN+rVV10", "starting_structure": "a measured one from the Crystallography Open Database"}, "ground_state": {"method": "r²SCAN+rVV10", "program": "dft", "energy_above_hull_meV_per_atom": 391, "magnetic_order": "none"}, "notes_on_the_results": {"notes": ["The bands have a gap of 3.15 eV, against a gap of 3.17 eV without spin–orbit coupling.", "Within 0.3 eV of their bottom, the conduction bands have minima at a point near k = (0.02, 0.65, 0.36) (4 valleys). Here k is in the reciprocal axes of the conventional cell. Valleys with a barrier of under 15 meV between them count as one.", "The values without an axis are for grains of all orientations side by side. It can conduct under 5% as well along a as it does at best, so the coefficient there is of little use."], "on_the_method": {"known_error": "In our only tests with gaps over 1 eV in r²SCAN, on three oxides and TiCoSb, whose gaps reach 2.2 eV, it fell short of all 14 measured coefficients, typically by a third."}}, "run_times": {"this_property": ["r²SCAN single point, 2 runs (24 atoms): 12 s (32 k-points) and 21 s (128 k-points) on 4 vCPUs (AMD EPYC).", "r²SCAN single point with band energies (24 atoms, 32 k-points, bands at 56 k-points): 11 s on 16 vCPUs (AMD EPYC).", "r²SCAN single point with band energies, 2 runs (24 atoms, 32 k-points): 14 s (bands at 15 k-points) and 16 s (bands at 21 k-points) on 4 vCPUs (AMD EPYC).", "r²SCAN+SOC single point with band energies, 3 runs (24 atoms, 32 k-points): from 21 s (bands at 33 k-points) to 73 s (bands at 172 k-points) on 16 vCPUs (AMD EPYC), summing to 2.4 min.", "BoltzTraP2, band interpolation and Boltzmann transport (24 atoms, 11 bands, 266 irreducible k-points): 4 s on 4 vCPUs (Intel Xeon).", "BoltzTraP2, band interpolation and search for valleys (24 atoms, 11 bands, 266 irreducible k-points): 2 s on 4 vCPUs (Intel Xeon).", "Together these used 46 vCPU-minutes."]}}